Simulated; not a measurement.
{"formula": "BaFe2(PO4)2", "space_group": "P1", "property": "Raman spectrum", "method": {"name": "harmonic modes at Γ, from force constants by displacements in r²SCAN+U", "program": "The DFT code, with our own scripts for the modes and their symmetries", "known_error": "In our tests on 11 magnets with a gap, ten of them with a U, half of 62 measured Raman lines were met within 1.2%, and nine in ten within 3.8%."}, "notes": ["Only a few kinds of bond are examined in naming a mode's motion, so it may also stretch others.", "Scattering by magnons is left out.", "The remaining notes are on the crystal's structure and ground state.", "In our tests on oxides, the gap in r²SCAN with a U missed measured ones by 0.5 eV on average, and was about as often too wide as too narrow.", "r²SCAN+U can choose the wrong magnetic order, or give one to a crystal that really has none.", "With a U, an order of the d orbitals can distort a crystal far more than it really does."], "values": {"lines_allowed_by_symmetry": 36, "strongest_line_cm-1": null, "strongest_line_percent_of_area": null, "strongest_line_efficiency_1e-9_per_cm_per_sr": null, "total_efficiency_1e-9_per_cm_per_sr": null, "lines": [{"frequency_cm-1": 83, "symmetry": "A", "kinetic_energy_and_motion": "Ba 66%, Fe 17%"}, {"frequency_cm-1": 84, "symmetry": "A", "kinetic_energy_and_motion": "Ba 66%, Fe 16%"}, {"frequency_cm-1": 98, "symmetry": "A", "kinetic_energy_and_motion": "Ba 67%, O 20%"}, {"frequency_cm-1": 133, "symmetry": "A", "kinetic_energy_and_motion": "Fe 50%, O 38%"}, {"frequency_cm-1": 151, "symmetry": "A", "kinetic_energy_and_motion": "Fe 83%, O 16%"}, {"frequency_cm-1": 162, "symmetry": "A", "kinetic_energy_and_motion": "O 50%, Fe 44%"}, {"frequency_cm-1": 172, "symmetry": "A", "kinetic_energy_and_motion": "O 76%, P 19%; shifts PO₄ groups"}, {"frequency_cm-1": 181, "symmetry": "A", "kinetic_energy_and_motion": "O 73%, Fe 19%"}, {"frequency_cm-1": 187, "symmetry": "A", "kinetic_energy_and_motion": "O 83%"}, {"frequency_cm-1": 190, "symmetry": "A", "kinetic_energy_and_motion": "O 89%; turns PO₄ groups"}, {"frequency_cm-1": 229, "symmetry": "A", "kinetic_energy_and_motion": "Fe 51%, O 40%; stretches Fe–O"}, {"frequency_cm-1": 237, "symmetry": "A", "kinetic_energy_and_motion": "O 62%, Fe 34%"}, {"frequency_cm-1": 248, "symmetry": "A", "kinetic_energy_and_motion": "Fe 57%, O 35%"}, {"frequency_cm-1": 254, "symmetry": "A", "kinetic_energy_and_motion": "O 53%, Fe 44%"}, {"frequency_cm-1": 264, "symmetry": "A", "kinetic_energy_and_motion": "O 59%, P 39%; shifts PO₄ groups"}, {"frequency_cm-1": 308, "symmetry": "A", "kinetic_energy_and_motion": "Fe 67%, O 21%; stretches Fe–O"}, {"frequency_cm-1": 349, "symmetry": "A", "kinetic_energy_and_motion": "O 90%; turns PO₄ groups"}, {"frequency_cm-1": 384, "symmetry": "A", "kinetic_energy_and_motion": "O 100%; turns PO₄ groups"}, {"frequency_cm-1": 418, "symmetry": "A", "kinetic_energy_and_motion": "O 99%; bends PO₄ groups"}, {"frequency_cm-1": 428, "symmetry": "A", "kinetic_energy_and_motion": "O 99%; bends PO₄ groups"}, {"frequency_cm-1": 438, "symmetry": "A", "kinetic_energy_and_motion": "O 98%; bends PO₄ groups"}, {"frequency_cm-1": 451, "symmetry": "A", "kinetic_energy_and_motion": "O 97%; bends PO₄ groups"}, {"frequency_cm-1": 509, "symmetry": "A", "kinetic_energy_and_motion": "O 76%, P 24%; bends PO₄ groups"}, {"frequency_cm-1": 557, "symmetry": "A", "kinetic_energy_and_motion": "O 85%; bends PO₄ groups"}, {"frequency_cm-1": 574, "symmetry": "A", "kinetic_energy_and_motion": "O 71%, P 29%; bends PO₄ groups"}, {"frequency_cm-1": 582, "symmetry": "A", "kinetic_energy_and_motion": "O 71%, P 29%; bends PO₄ groups"}, {"frequency_cm-1": 586, "symmetry": "A", "kinetic_energy_and_motion": "O 70%, P 29%; bends PO₄ groups"}, {"frequency_cm-1": 591, "symmetry": "A", "kinetic_energy_and_motion": "O 69%, P 29%; bends PO₄ groups"}, {"frequency_cm-1": 914, "symmetry": "A", "kinetic_energy_and_motion": "O 73%, P 27%; stretches P–O"}, {"frequency_cm-1": 931, "symmetry": "A", "kinetic_energy_and_motion": "O 83%, P 16%; stretches P–O"}, {"frequency_cm-1": 938, "symmetry": "A", "kinetic_energy_and_motion": "O 59%, P 41%; stretches P–O antisymmetrically"}, {"frequency_cm-1": 946, "symmetry": "A", "kinetic_energy_and_motion": "O 96%; stretches P–O"}, {"frequency_cm-1": 947, "symmetry": "A", "kinetic_energy_and_motion": "O 62%, P 38%; stretches P–O antisymmetrically"}, {"frequency_cm-1": 956, "symmetry": "A", "kinetic_energy_and_motion": "O 59%, P 41%; stretches P–O antisymmetrically"}, {"frequency_cm-1": 1088, "symmetry": "A", "kinetic_energy_and_motion": "O 60%, P 40%; stretches P–O antisymmetrically"}, {"frequency_cm-1": 1168, "symmetry": "A", "kinetic_energy_and_motion": "O 56%, P 44%; stretches P–O antisymmetrically"}], "optical_modes_by_where_symmetry_allows_them": {"Raman and infrared": "36A"}}, "structure": {"cell": {"a": 4.882, "b": 4.887, "c": 8.27, "alpha": 73.25, "beta": 73.7, "gamma": 60.16}, "sites": [["Ba", "1a", 0, 0, 0], ["Fe", "1a", 0.1728, 0.1665, 0.4898], ["Fe", "1a", 0.8265, 0.8405, 0.5106], ["P", "1a", 0.4232, 0.4301, 0.7279], ["P", "1a", 0.5822, 0.5792, 0.2728], ["O", "1a", 0.1552, 0.4438, 0.6528], ["O", "1a", 0.2579, 0.853, 0.3394], ["O", "1a", 0.3497, 0.3614, 0.9215], ["O", "1a", 0.4347, 0.7567, 0.6679], ["O", "1a", 0.5769, 0.2495, 0.3419], ["O", "1a", 0.6369, 0.6411, 0.0791], ["O", "1a", 0.7536, 0.1609, 0.665], ["O", "1a", 0.8579, 0.5733, 0.3352]], "relaxed_in": "r²SCAN+U (U = 2.5 eV on Fe)", "starting_structure": "a calculated one from the Materials Project"}, "ground_state": {"method": "r²SCAN+U", "program": "dft", "energy_above_hull_meV_per_atom": 0, "magnetic_order": "antiferromagnetic"}, "notes_on_the_results": {"notes": ["The lines' areas aren't calculated. The DFT code gives a magnet's only in a GGA, and in PBEsol without a U this one has no gap, or almost none.", "A separate calculation of its harmonic spectrum, by frozen waves, found no imaginary mode at its own wavevectors.", "The remaining notes are on the crystal's structure and ground state.", "The crystal's relaxation began in space group R-3 with 13 atoms in the primitive cell, and didn't keep that symmetry."]}, "run_times": {"this_property": ["r²SCAN+U finite-difference Γ-point phonons with their ground state (26 atoms, 36 k-points, spin-polarised): 3.1 h on 16 vCPUs (AMD EPYC).", "PBEsol single point (26 atoms, 36 k-points, spin-polarised): 13 s on 16 vCPUs (AMD EPYC).", "Together these used 50 vCPU-hours."]}}